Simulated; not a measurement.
{"formula": "K3LiSe2", "space_group": "Ibam", "property": "band gap", "method": {"name": "HSE06, without phonons or spin–orbit coupling, but for the values that name the coupling", "program": "dft", "known_error": "In our tests on 150 semiconductors to which it gave 1 to 4 eV, HSE06 missed the measured gap by 0.3 eV on average, and was up to about 1 eV too narrow in ionic ones."}, "notes": ["In our tests on 16 gaps under 4 eV, HSE06 with the coupling was 0.2 eV narrower than measured on average, and it can be 1 eV narrower in an ionic crystal.", "Coordinates of k are in the reciprocal axes of the conventional cell."], "values": {"band_gap_eV": 2.96, "gap_type": "indirect, but nearly direct", "valence_top_at": "zone-boundary point k = (0.5, 0.5, 0)", "conduction_bottom_at": "Γ", "least_direct_gap_eV": 2.97, "least_direct_gap_at": "Γ", "band_gap_with_spin_orbit_eV": 2.89}, "structure": {"cell": {"a": 7.716, "b": 14.154, "c": 6.608}, "sites": [["K", "4a", 0, 0, 0.25], ["K", "8j", 0.1913, 0.3245, 0], ["Li", "4b", 0.5, 0, 0.25], ["Se", "8j", 0.2021, 0.6027, 0]], "relaxed_in": "r²SCAN+rVV10", "starting_structure": "a calculated one from the Alexandria database"}, "ground_state": {"method": "r²SCAN+rVV10", "program": "dft", "energy_above_hull_meV_per_atom": 59, "band_gap_eV": 2.5, "magnetic_order": "none"}, "notes_on_the_results": {"notes": ["The gap with spin–orbit coupling is HSE06's, less the 0.07 eV that the coupling takes from the gap in r²SCAN on this structure."]}, "run_times": {"this_property": ["HSE06 single point with band energies (12 atoms, 32 k-points, bands at 5 k-points): 42 s on 16 vCPUs (Intel Xeon).", "r²SCAN single point, 2 runs (12 atoms): 19 s (120 k-points) and 21 s (32 k-points) on 4 vCPUs (Intel Xeon).", "r²SCAN single point with band energies (12 atoms, 32 k-points, bands at 61 k-points): 15 s on 16 vCPUs (Intel Xeon).", "r²SCAN single point with band energies (12 atoms, 32 k-points, bands at 28 k-points): 15 s on 4 vCPUs (Intel Xeon).", "r²SCAN+SOC single point with band energies (12 atoms, 32 k-points, with a search for the band edges over many further k-points): 18 s on 16 vCPUs (Intel Xeon).", "Together these used 24 vCPU-minutes.", "Of these, the runs added for a study of the band edges with spin–orbit coupling (methods run: r²SCAN, r²SCAN+SOC) used 12 vCPU-minutes.", "A calculation may also rest on runs that weren't added for it."]}}